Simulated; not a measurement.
{"formula": "PbTiO3", "space_group": "R-3c", "property": "band gap", "method": {"name": "HSE06, without phonons or spin–orbit coupling, but for the values that name the coupling", "program": "dft", "known_error": "In our tests on 25 oxides of early transition metals to which it gave 2 to 4 eV, HSE06 missed the measured gap, mostly an edge of absorption, by 0.4 eV on average, and was usually too wide."}, "notes": ["The change that spin–orbit coupling makes to the gap is from HSE06 made self-consistent with it.", "Coordinates of k are in the reciprocal axes of the conventional cell.", "The remaining notes are on the crystal's structure and ground state.", "A real form can lie above another if it is made at high pressure or temperature. DFT can also misrank two forms, as r²SCAN puts rutile above anatase, and hcp Co above bcc."], "caution": "The crystal's structure or ground state is in some doubt; see the notes after the results.", "values": {"band_gap_eV": 2.68, "gap_type": "direct", "valence_top_at": "zone-boundary point k = (0, 0.5, 1)", "conduction_bottom_at": "zone-boundary point k = (0, 0.5, 1)", "least_direct_gap_eV": 2.68, "band_gap_with_spin_orbit_eV": 2.64, "gap_type_with_spin_orbit": "indirect, but nearly direct", "least_direct_gap_with_spin_orbit_eV": 2.66}, "structure": {"cell": {"a": 5.567, "c": 13.618}, "sites": [["Pb", "6a", 0, 0, 0.25], ["Ti", "6b", 0, 0, 0], ["O", "18e", 0.4816, 0, 0.25]], "relaxed_in": "r²SCAN", "starting_structure": "a calculated one from the Open Quantum Materials Database"}, "ground_state": {"method": "r²SCAN", "program": "dft", "energy_above_hull_meV_per_atom": 29, "band_gap_eV": 1.87, "band_gap_with_spin_orbit_eV": 1.83, "magnetic_order": "none"}, "notes_on_the_results": {"notes": ["The conduction bands are as low at Γ, to within 0.01 eV.", "The remaining notes are on the crystal's structure and ground state.", "The crystal lies 29 meV per atom above another structure of this formula, a measured one (COD 2107521) in space group P4mm."]}, "run_times": {"this_property": ["HSE06 single point (10 atoms, 4×4×4 k-mesh): 9 s on 16 vCPUs (AMD EPYC).", "HSE06 single point with band energies (10 atoms, 3×3×3 k-mesh, bands at 1 k-point): 9 s on 16 vCPUs (AMD EPYC).", "HSE06+SOC single point with band energies (10 atoms, 3×3×3 k-mesh, bands at 1 k-point): 32 s on 16 vCPUs (AMD EPYC).", "Together these used 13 vCPU-minutes."]}}